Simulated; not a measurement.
{"property": "hyperfine couplings of a paramagnetic defect, as ESR and ENDOR would see them", "host": "monoclinic ZrO₂", "formula": "ZrO2", "defect": "Mo on a site of Zr", "symbol": "Mo_Zr", "charge": 0, "spin_S": "1", "method": "Every coupling is calculated by DFT, and not measured, in the plane-wave PAW program VASP 6.6.1 (a patched build), with the tensors as in Szász, Hornos, Marsman and Gali (Phys. Rev. B 88, 075202). Each is under its method's name: the screened hybrid HSE06; DD-PBE0, an unscreened hybrid with a share of 1/ε∞ = 0.206 of exact exchange (with ε∞ from r²SCAN in our DFT code); the meta-GGA r²SCAN; or the GGA PBEsol. With less exact exchange a trapped carrier tends to spread further. The cell has 144 sites, on r²SCAN's lattice from our DFT code, with the Γ point alone, a cutoff of 400 eV and the PAW files Mo_sv_GW, O and Zr_sv_GW. The starting structure and the spin came from an earlier search over sites, shapes and spins, in r²SCAN and HSE06 in our DFT code. HSE06 relaxed it at that spin, aiming at forces under 0.05 eV/Å. Each method was then made self-consistent at that one structure and spin, from HSE06's orbitals. The contact term includes VASP's perturbative term for the core's polarisation at Mo and O, which VASP finds with a GGA's potential in every method. It leaves out the frozen core's polarisation at Zr. No zero-field splitting is given, since this method can't give one for spins on heavier atoms or on separate anions. The calculation is scalar-relativistic, with no spin–orbit coupling, and so has no g shift and no orbital term. It has no vibrations either. Nuclear spins, moments and abundances are from EasySpin's table, after Stone (IAEA INDC(NDS)-0658 and 0650).", "lab_check": "For transition-metal guests' own nuclei, the method missed its check against 28 measured couplings: HSE06's median error in a coupling's size was 39%, with 8 within 30%. DD-PBE0's was 39%, r²SCAN's 51% and PBEsol's 48%. Even the 16 d³ and d⁵ ions of V to Fe, which have little orbital moment, were all too small in size in HSE06, by 30 to 57%. The 5 d⁷ and d⁸ ions of Co, Ni and Cu, whose orbital term is left out, were all too large, by 15 to 216%. For nuclei other than transition-metal guests' own, the method passed its check against 73 measured couplings of 45 centres: HSE06's median error in a coupling's size was 7%, with 65 within 30%. DD-PBE0's was 7%, r²SCAN's 10% and PBEsol's 19%. HSE06's median error in 16 measured quadrupole couplings' sizes was 8%, and 58 of 71 centres had the point group of their source's model. Signs weren't checked, and many of the measured values were read from abstracts or from others' tables. Another 8 measured centres have no finished calculation.", "known_error": "In tests in HSE06 on a few centres, the largest coupling of the atom with the most spin changed by up to 7% in a cell twice as large (5 centres, in SiC, AlN, Si₃N₄ and HfO₂), by up to 3% with a higher cutoff and finer grids (9 centres), and by under 1% when relaxed further (10). In the first two of those tests, weaker couplings changed by up to 11% and 6%. All of those were at the Γ point. For five more centres in smaller cells of InGaZnO₄, In₂O₃ and ZnO, three of them at a mean-value point, the higher cutoff and finer grids changed none by over 4%. In narrower gaps the spin reaches further, and the errors are larger: for Se⁺ in Si, in PBEsol, 512 sites on a mesh changed the nearest Si's coupling by about 20%, and a weaker one by over a factor of two. Each PAW file was tested on a few small radicals or free ions, against all-electron X2C in PySCF in the same functional, with the coupling's operator by our own code. Each isotope below has VASP's error in a for the worst test with s-like spin, and for the worst with pure p or d spin, whose a comes from polarisation alone, where there was such a test. Those errors are percentages of the all-electron HSE06 value, and a positive one lies on the side away from zero. With p or d spin, much of r²SCAN's and PBEsol's difference from HSE06 in a is this error in the core's treatment, so b and the atoms' spins compare the functionals more fairly. The field gradients weren't tested in that way. Quadrupole couplings of B, Zn, Ga, Ge and In may be somewhat off. Searching 47 defects again, with three times the random moves, found a state that was over 0.1 eV lower at 5 of their 154 stable charges (3%), all in oxides.", "definitions": "Couplings are for H = S·A·I, with the state's whole spin S, and include the sign of the isotope's magnetic moment. The isotropic part a is the contact term. The axial part b is half of the dipolar principal value of largest size, so an axial tensor has a + 2b along its axis and a − b across it. At g = 2, 28.0 MHz splits a line by 1 mT. Vzz is the electric field gradient's principal value of largest size, and η is |Vxx − Vyy|/|Vzz|. In the methods other than HSE06, b and Vzz are from the principal values whose axes lie nearest to HSE06's. An atom's spin is the net spin, in electrons, of all the space that is nearer to it than to any other atom, so a vacancy's is shared among its neighbours. The parts by angular momentum are those within its PAW sphere, which misses much of a diffuse orbital and can take in some of a neighbour's. Places are in Å from the defect's middle. They and the axes are in the Cartesian frame of the primitive cell below. A small v is a vacancy.", "notes": ["Spin lies in the d shell of Mo. Except in high-spin d⁵ and octahedral d³, the missing orbital term can change its couplings by up to a factor of three, or even their sign.", "A small a of Zr is rough, and wasn't used in finding the point group. The couplings were calculated with VASP's fine grid doubled. "], "structure_in_HSE06": {"in_words": "One Mo lies on a 7-fold site of Zr, with 7 O at 2.02 to 2.21 Å.", "atoms_as_element_x_y_z_spin": ["Mo 0.00 0.00 0.00 1.63", "O -1.67 1.10 -0.24 0.05", "O -0.77 -0.69 -1.77 0.03", "O -1.21 -1.46 0.77 0.07", "O 1.54 -1.10 -0.94 0.04", "O 0.63 1.48 1.44 0.05", "O 1.09 -1.01 1.62 0.02", "O 1.06 1.54 -1.17 0.03"]}, "spin_on_all_atoms_by_element": {"HSE06": {"Mo": 1.63, "O": 0.32, "Zr": 0.04}, "DD-PBE0": {"Mo": 1.62, "O": 0.33, "Zr": 0.05}, "r²SCAN": {"Mo": 1.59, "O": 0.34, "Zr": 0.06}, "PBEsol": {"Mo": 1.5, "O": 0.4, "Zr": 0.1}}, "isotopes": {"⁹⁵Mo": {"I": "5/2", "γ/2π_MHz/T": -2.788, "Q_barn": -0.022, "natural_abundance_percent": 15.92, "tests_on_radicals": {"with pure d spin": {"all_electron_a_in_HSE06_MHz": 182, "VASP's_error_percent": {"HSE06": -7, "r²SCAN": -14, "PBEsol": -7}}}}, "¹⁷O": {"I": "5/2", "γ/2π_MHz/T": -5.774, "Q_barn": -0.0256, "natural_abundance_percent": 0.038, "tests_on_radicals": {"with s-like spin": {"all_electron_a_in_HSE06_MHz": -275, "VASP's_error_percent": {"HSE06": 3, "r²SCAN": 15, "PBEsol": 6}}, "with pure p spin": {"all_electron_a_in_HSE06_MHz": -58.8, "VASP's_error_percent": {"HSE06": 5, "r²SCAN": 69, "PBEsol": 19}}, "VASP's_error_in_b_in_HSE06_percent": 2}}, "⁹¹Zr": {"I": "5/2", "γ/2π_MHz/T": -3.975, "Q_barn": -0.176, "natural_abundance_percent": 11.22, "tests_on_radicals": {"with pure d spin": {"all_electron_a_in_HSE06_MHz": 241, "VASP's_error_percent": {"HSE06": 16, "r²SCAN": 58}}, "with s-like spin": {"all_electron_a_in_HSE06_MHz": -255, "VASP's_error_percent": {"HSE06": -12, "r²SCAN": -9, "PBEsol": -10}}, "VASP's_error_in_b_in_HSE06_percent": 0}}}, "about_the_shells": "No symmetry was imposed on the runs. The approximate point group has those of the crystal's operations that keep the nearby atoms within 0.07 Å (0.2 Å in a flexible network, if its bonds match), and the main spins and their couplings within 15%, in HSE06 or on a mesh if one was run. Spins and tensors are averaged over it, since the supercell and its k-point often have less symmetry than the defect. Where they split like nuclei by more than that, the group found is too low. A shell is the nuclei of one element that lie about as far from the defect's middle and whose principal values match within about 5% of the largest, by symmetry or by chance. Its values are their mean, and its place, neighbours and axis are those of one of them. Only the defect's own atoms, those with the most spin and the most strongly coupled are given, and none that lies nearly as close to the defect's image in the next cell. The values are for one frozen structure, whose spin can be gathered on fewer atoms than ESR finds. A real centre that hops or tunnels between like distortions shows their average, and one on another of the host's sites may differ.", "approximate_point_group": "C1", "shells": [{"nucleus": "⁹⁵Mo", "count": 1, "role": "the defect's own and the one with the most spin in HSE06", "place_Å": "0.00 0.00 0.00", "neighbours": "7 O at 2.02 to 2.21 Å", "spin_on_each_atom": {"HSE06": 1.633, "DD-PBE0": 1.618, "r²SCAN": 1.592, "PBEsol": 1.504}, "spin_in_its_sphere_in_HSE06": {"s": 0.006, "p": 0.001, "d": 1.482, "f": 0.001}, "isotropic_a_MHz": {"HSE06": 91.5, "DD-PBE0": 90.6, "r²SCAN": 81.6, "PBEsol": 61.7}, "core's_part_of_a_in_HSE06_MHz": 18.3, "axial_b_MHz": {"HSE06": -9.35, "DD-PBE0": -9.31, "r²SCAN": -8.53, "PBEsol": -9.11}, "principal_values_in_HSE06_MHz": [109, 92.4, 72.8], "quadrupole_coupling_eQVzz/h_MHz": {"HSE06": -4.13, "DD-PBE0": -4.09, "r²SCAN": -3.82, "PBEsol": -3.87}, "η_in_HSE06": 0.87}, {"nucleus": "¹⁷O", "count": 1, "place_Å": "-1.21 -1.46 0.77", "from_the_nearest_atom_with_the_most_spin_Å": 2.05, "neighbours": "1 Mo at 2.05 Å and 2 Zr at 2.06 to 2.13 Å", "spin_on_each_atom": {"HSE06": 0.072, "DD-PBE0": 0.074, "r²SCAN": 0.077, "PBEsol": 0.083}, "spin_in_its_sphere_in_HSE06": {"p": 0.028}, "isotropic_a_MHz": {"HSE06": 1.68, "DD-PBE0": 1.7, "r²SCAN": -2.29, "PBEsol": 2.74}, "core's_part_of_a_in_HSE06_MHz": 2.63, "axial_b_MHz": {"HSE06": -3.0, "DD-PBE0": -3.0, "r²SCAN": -2.85, "PBEsol": -2.89}, "principal_values_in_HSE06_MHz": [7.23, -4.32, 2.13], "quadrupole_coupling_eQVzz/h_MHz": {"HSE06": -3.01, "DD-PBE0": -2.96, "r²SCAN": -2.84, "PBEsol": -2.74}, "η_in_HSE06": 0.2}, {"nucleus": "¹⁷O", "count": 1, "place_Å": "-1.67 1.10 -0.24", "from_the_nearest_atom_with_the_most_spin_Å": 2.02, "neighbours": "1 Mo at 2.02 Å and 2 Zr at 2.07 to 2.17 Å", "spin_on_each_atom": {"HSE06": 0.049, "DD-PBE0": 0.05, "r²SCAN": 0.05, "PBEsol": 0.056}, "spin_in_its_sphere_in_HSE06": {"p": 0.015}, "isotropic_a_MHz": {"HSE06": -1.42, "DD-PBE0": -1.41, "r²SCAN": -3.99, "PBEsol": -0.36}, "core's_part_of_a_in_HSE06_MHz": 1.47, "axial_b_MHz": {"HSE06": -2.48, "DD-PBE0": -2.47, "r²SCAN": -2.34, "PBEsol": -2.45}, "principal_values_in_HSE06_MHz": [-6.39, 2.56, -0.45], "axis_of_b_in_HSE06": "0.52 0.86 -0.03", "quadrupole_coupling_eQVzz/h_MHz": {"HSE06": -2.31, "DD-PBE0": -2.25, "r²SCAN": -2.11, "PBEsol": -2.0}, "η_in_HSE06": 0.73}, {"nucleus": "⁹¹Zr", "count": 1, "place_Å": "-0.46 -2.14 2.64", "from_the_nearest_atom_with_the_most_spin_Å": 3.43, "neighbours": "7 O at 2.05 to 2.28 Å", "spin_on_each_atom": {"HSE06": 0.005, "DD-PBE0": 0.005, "r²SCAN": 0.007, "PBEsol": 0.01}, "spin_in_its_sphere_in_HSE06": {"s": 0.002, "d": 0.003}, "isotropic_a_MHz": {"HSE06": -4.81, "DD-PBE0": -4.74, "r²SCAN": -4.14, "PBEsol": -5.46}, "axial_b_MHz": {"HSE06": -0.43, "DD-PBE0": -0.44, "r²SCAN": -0.41, "PBEsol": -0.51}, "principal_values_in_HSE06_MHz": [-5.67, -4.65, -4.11], "axis_of_b_in_HSE06": "-0.08 -0.53 0.84", "quadrupole_coupling_eQVzz/h_MHz": {"HSE06": -21.4, "DD-PBE0": -21.3, "r²SCAN": -21.1, "PBEsol": -20.7}, "η_in_HSE06": 0.22}, {"nucleus": "¹⁷O", "count": 1, "place_Å": "1.09 -1.01 1.62", "from_the_nearest_atom_with_the_most_spin_Å": 2.2, "neighbours": "3 Zr at 2.17 to 2.27 Å, 1 Mo at 2.20 Å and 1 O at 2.50 Å", "spin_on_each_atom": {"HSE06": 0.021, "DD-PBE0": 0.022, "r²SCAN": 0.022, "PBEsol": 0.027}, "spin_in_its_sphere_in_HSE06": {"p": -0.001}, "isotropic_a_MHz": {"HSE06": 1.34, "DD-PBE0": 1.19, "r²SCAN": -0.56, "PBEsol": 1.12}, "core's_part_of_a_in_HSE06_MHz": 0.04, "axial_b_MHz": {"HSE06": 1.98, "DD-PBE0": 1.95, "r²SCAN": 1.88, "PBEsol": 1.84}, "principal_values_in_HSE06_MHz": [5.31, -1.53, 0.25], "axis_of_b_in_HSE06": "0.37 -0.52 0.77", "quadrupole_coupling_eQVzz/h_MHz": {"HSE06": -1.75, "DD-PBE0": -1.77, "r²SCAN": -1.82, "PBEsol": -1.86}, "η_in_HSE06": 0.4}, {"nucleus": "⁹¹Zr", "count": 1, "place_Å": "2.65 0.44 -2.16", "from_the_nearest_atom_with_the_most_spin_Å": 3.45, "neighbours": "7 O at 2.06 to 2.26 Å", "spin_on_each_atom": {"HSE06": 0.004, "DD-PBE0": 0.004, "r²SCAN": 0.005, "PBEsol": 0.007}, "spin_in_its_sphere_in_HSE06": {"s": 0.001, "d": 0.002}, "isotropic_a_MHz": {"HSE06": -4.5, "DD-PBE0": -4.66, "r²SCAN": -4.24, "PBEsol": -5.67}, "axial_b_MHz": {"HSE06": -0.39, "DD-PBE0": -0.39, "r²SCAN": -0.36, "PBEsol": -0.42}, "principal_values_in_HSE06_MHz": [-5.28, -4.34, -3.89], "axis_of_b_in_HSE06": "0.76 0.19 -0.62", "quadrupole_coupling_eQVzz/h_MHz": {"HSE06": -22.0, "DD-PBE0": -22.0, "r²SCAN": -22.0, "PBEsol": -22.0}, "η_in_HSE06": 0.25}, {"nucleus": "¹⁷O", "count": 1, "place_Å": "1.54 -1.10 -0.94", "from_the_nearest_atom_with_the_most_spin_Å": 2.12, "neighbours": "1 Mo at 2.12 Å and 3 Zr at 2.16 to 2.26 Å", "spin_on_each_atom": {"HSE06": 0.044, "DD-PBE0": 0.045, "r²SCAN": 0.046, "PBEsol": 0.052}, "spin_in_its_sphere_in_HSE06": {"p": 0.012}, "isotropic_a_MHz": {"HSE06": -0.18, "DD-PBE0": -0.23, "r²SCAN": -2.78, "PBEsol": 0.14}, "core's_part_of_a_in_HSE06_MHz": 1.19, "axial_b_MHz": {"HSE06": -2.52, "DD-PBE0": -2.53, "r²SCAN": -2.52, "PBEsol": -2.63}, "principal_values_in_HSE06_MHz": [-5.21, 4.41, 0.27], "quadrupole_coupling_eQVzz/h_MHz": {"HSE06": -2.09, "DD-PBE0": -2.1, "r²SCAN": -2.18, "PBEsol": -2.11}, "η_in_HSE06": 0.26}, {"nucleus": "¹⁷O", "count": 1, "place_Å": "0.63 1.48 1.44", "from_the_nearest_atom_with_the_most_spin_Å": 2.16, "neighbours": "1 Mo at 2.16 Å and 3 Zr at 2.16 to 2.27 Å", "spin_on_each_atom": {"HSE06": 0.046, "DD-PBE0": 0.047, "r²SCAN": 0.048, "PBEsol": 0.054}, "spin_in_its_sphere_in_HSE06": {"p": 0.013}, "isotropic_a_MHz": {"HSE06": 0.13, "DD-PBE0": 0.09, "r²SCAN": -2.59, "PBEsol": 0.75}, "core's_part_of_a_in_HSE06_MHz": 1.27, "axial_b_MHz": {"HSE06": 2.04, "DD-PBE0": 2.03, "r²SCAN": 1.95, "PBEsol": 2.03}, "principal_values_in_HSE06_MHz": [4.21, -3.64, -0.17], "quadrupole_coupling_eQVzz/h_MHz": {"HSE06": -1.95, "DD-PBE0": -1.93, "r²SCAN": -1.88, "PBEsol": -1.88}, "η_in_HSE06": 0.44}], "agreement_between_methods": {"about": "Each is against HSE06. The overlap is 1 − Σ|s − s′|/Σ(|s| + |s′|) over all atoms, and is 1 where their spins are the same. The counts and the mean are over the shells above that have a principal value of 5 MHz or more in HSE06, and the mean is of the changes' sizes, in the principal value whose axis lies nearest to that of HSE06's largest. DD-PBE0 has nearly HSE06's share of exact exchange in this host, so their agreement is little test.", "DD-PBE0": {"overlap_of_the_atoms'_spins": 0.99, "shells_with_the_same_sign_of_a": "7 of 7", "same_strongest_shell": true, "mean_change_in_the_largest_principal_value_percent": 2}, "r²SCAN": {"overlap_of_the_atoms'_spins": 0.98, "shells_with_the_same_sign_of_a": "5 of 7", "same_strongest_shell": true, "mean_change_in_the_largest_principal_value_percent": 31}, "PBEsol": {"overlap_of_the_atoms'_spins": 0.94, "shells_with_the_same_sign_of_a": "6 of 7", "same_strongest_shell": true, "mean_change_in_the_largest_principal_value_percent": 15}}, "host_crystal": {"space_group": "P2_1/c", "primitive_cell_Å": ["5.1534 0.0000 -0.0098", "0.0000 5.2249 0.0000", "-0.8617 0.0000 5.2606"], "supercell_matrix": [[-1, -2, -1], [1, -2, 1], [-2, 1, 1]], "nearest_image_Å": 12.5}, "run_times": ["a rough start in PBEsol or PBEsol+U, an HSE06 relaxation, and the couplings in HSE06 and then in the three other methods, in VASP (144 atoms): 9,788 s on 16 vCPUs (AMD EPYC)."]}